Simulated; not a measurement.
{"formula": "ZrTi2NiPd3As4", "space_group": "Pm", "property": "plasma frequency and Fermi velocity", "method": {"name": "r²SCAN", "program": "The DFT code and BoltzTraP2 26.3.1", "known_error": "In our tests on 28 metals, its plasma frequencies missed the measured ones by 13% in the median and were mostly too high, most of all in the magnets Fe and FeSn, at 1.7 and 2.6 times the measured."}, "notes": ["BoltzTraP2 interpolated the bands from 2263 irreducible k-points. The sums over the Fermi surface are at 300 K, without spin–orbit coupling. The plasma frequency is Drude's, unscreened. All electrons are taken to have one mean free path λ, which isn't calculated. Correlations that make electrons heavier are left out."], "caution": "Some of these results are doubtful; see the notes after them.", "values": {"plasma_frequency_eV": 0.87, "rms_fermi_velocity_1e5_m_per_s": 1.84, "resistivity_times_mean_free_path_1e-16_ohm_m2": 133, "lowest_plasma_frequency_eV": 0.61, "highest_plasma_frequency_eV": 1.0, "resistivity_times_mean_free_path_along_best_axis_1e-16_ohm_m2": 99.8, "resistivity_times_mean_free_path_along_worst_axis_1e-16_ohm_m2": 260}, "structure": {"cell": {"a": 6.37, "b": 3.838, "c": 7.511, "beta": 90.1}, "sites": [["Zr", "1a", 0, 0, 0], ["Ti", "1b", 0.083, 0.5, 0.3812], ["Ti", "1b", 0.5774, 0.5, 0.5007], ["Ni", "1a", 0.9117, 0, 0.6306], ["Pd", "1a", 0.3974, 0, 0.25], ["Pd", "1b", 0.174, 0.5, 0.7453], ["Pd", "1b", 0.6918, 0.5, 0.1186], ["As", "1a", 0.3046, 0, 0.569], ["As", "1a", 0.8022, 0, 0.334], ["As", "1b", 0.2908, 0.5, 0.0657], ["As", "1b", 0.7693, 0.5, 0.7898]], "relaxed_in": "r²SCAN", "starting_structure": "a calculated one from the Open Quantum Materials Database"}, "ground_state": {"method": "r²SCAN", "program": "dft", "energy_above_hull_meV_per_atom": 13, "magnetic_order": "none"}, "notes_on_the_results": {"notes": ["The plasma frequency is 1.00 eV along b, 0.94 at 20° from the normal to the bc plane and 0.61 at 20° from [10−1], with a root mean square of 0.87. On their own k-mesh, these sums have 0.14 states per eV and atom at the Fermi level.", "The resistivity times λ is 99.8 × 10⁻¹⁶ Ω m² along b, 115 at 18° from the normal to the bc plane and 260 at 18° from c, with a harmonic mean of 133.", "In this method it has few carriers, whose number rests on a slight overlap of the bands, so these figures are only rough."]}, "run_times": {"this_property": ["r²SCAN single point with band energies, 8 runs (11 atoms, 240 k-points): from 17 s (bands at 112 k-points) to 63 s (bands at 320 k-points) on 16 vCPUs, summing to 5.9 min.", "BoltzTraP2, band interpolation and Boltzmann transport, 4 runs (11 atoms, 4 bands): from 3 s (112 irreducible k-points) to 25 s (2,263 irreducible k-points) on 4 vCPUs (AMD EPYC), summing to 35 s.", "Together these used 96 vCPU-minutes."]}}